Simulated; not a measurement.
{"formula": "C4H4BrCuO4PS", "space_group": "P2_1/c", "property": "Bader charges", "method": {"name": "r²SCAN+rVV10, with Bader's analysis of the density", "program": "our DFT code", "known_error": "In our tests on over 100 crystals, our DFT code's and VASP's mean charges of an element differed by 0.01 e in the median, and by about 0.3 e at most, in perchlorates, where our DFT code's match a calculation with all the electrons."}, "notes": ["Sites are numbered by element in the order of the structure's list, and are given only where an element's atoms differ by 0.05 e or more.", "A Bader charge is not an oxidation state: in a salt it's usually smaller, and in an alloy it also counts how the atoms share the space.", "Our own script averages the atoms' charges, and gives any maximum of the density on a bond between two like atoms of a non-metal or metalloid to those atoms.", "The remaining notes are on the crystal's structure and ground state.", "r²SCAN binds monovalent Cu in oxides too weakly against divalent Cu and the metal, by about 0.1 eV for each Cu atom in our test against measurement. So it makes Cu₂O unstable against CuO and Cu, though the real one is stable.", "Without a U, the gap in r²SCAN+rVV10 of a compound with moments on an open d shell can be several times too narrow.", "r²SCAN+rVV10 can choose the wrong magnetic order, or give one to a crystal that really has none."], "caution": "The crystal's structure or ground state is in some doubt; see the notes after the results.", "values": {"mean_charges_e": {"Cu": 1.28, "H": 0.39, "C": -0.28, "P": 3.71, "O": -1.41, "S": 0.3, "Br": -0.09}, "charges_of_unlike_sites_e": {"H1": 0.66, "H2": 0.6, "H3": 0.16, "H4": 0.13, "C1": -0.58, "C2": -0.25, "C3": -0.06, "C4": -0.21, "O1": -1.47, "O2": -1.47, "O3": -1.49, "O4": -1.21}, "mean_basin_volumes_Å3": {"Cu": 10.7, "H": 3.8, "C": 11.6, "P": 3.3, "O": 15.2, "S": 25.2, "Br": 34.9}}, "structure": {"cell": {"a": 13.375, "b": 7.752, "c": 7.62, "beta": 95.68}, "sites": [["Cu", "4e", -0.0204, -0.0929, 0.1981], ["H", "4e", 0.1322, 0.1443, 0.3664], ["H", "4e", 0.19, 0.1977, 0.7885], ["H", "4e", 0.2086, 0.0184, 0.0405], ["H", "4e", 0.4952, 0.7035, 0.1437], ["C", "4e", 0.2425, 0.7588, 0.5535], ["C", "4e", 0.2622, 0.5853, 0.559], ["C", "4e", 0.3338, 0.6465, 0.0884], ["C", "4e", 0.4183, 0.7449, 0.1168], ["P", "4e", 0.1168, 0.6589, 0.0215], ["O", "4e", 0.0435, 0.6882, 0.5074], ["O", "4e", 0.1047, 0.5554, 0.8475], ["O", "4e", 0.1081, 0.5429, 0.1793], ["O", "4e", 0.1437, 0.272, 0.3738], ["S", "4e", 0.3872, 0.5415, 0.6024], ["Br", "4e", 0.3429, 0.097, 0.5974]], "relaxed_in": "r²SCAN+rVV10", "starting_structure": "a measured one from the Crystallography Open Database"}, "ground_state": {"method": "r²SCAN+rVV10", "program": "our DFT code", "energy_above_hull_meV_per_atom": 254, "magnetic_order": "antiferromagnetic", "kind_of_order_is_decided_in_this_method": false}, "notes_on_the_results": {"notes": ["The remaining notes are on the crystal's structure and ground state.", "The crystal's relaxation moved far from the starting structure.", "The magnetic order is undecided, since the lowest states are too close to rank with confidence.", "The gap depends on the order: in r²SCAN+rVV10 and on the same k-points, another state, with a net moment of 0.5 μB per formula unit, has a gap that is 0.05 eV narrower."]}, "run_times": {"this_property": ["Our DFT code, r²SCAN+rVV10 single point with Bader charges (64 atoms, 60 k-points, spin-polarised): 3.3 min on 16 vCPUs (AMD EPYC)."]}}